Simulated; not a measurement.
{"material": "amorphous B₅₅H₄₅ at 1.846 g/cm³", "family": "covalent amorphous films", "design": {"base": "B", "second": "H", "second_percent": 45, "third": null, "third_percent": 0, "fourth": null, "fourth_percent": 0, "packing": 101}, "nominal_atomic_percent": {"B": 55.0, "H": 45.0}, "method": "One cell of this glass, which learned potentials quenched from the melt and DFT then relaxed. One cell's values scatter about the glass's. Springs hindered gas molecules from forming while it was hot, and where there is Si they also hinder any O from bonding to C or H. The density is an input. So fast a quench leaves far more dangling bonds than a real film has, and the composition may really crystallise or unmix. VASP then calculated the cells in r²SCAN+rVV10 at one k-point, without spin. A cell counts as relaxed if no force is over 0.15 eV/Å. A learned potential proposes how the ions follow a strain or a field, and directions in which it slides are pinned. That can leave one cell's modulus a fifth too high. The moduli are Voigt's averages, an upper bound. Neighbours are counted within 0.4 Å of the sum of their covalent radii but not across four-membered rings, and their means are over the atoms other than hydrogen. The mean bond length averages each kind of bond's median, and leaves out bonds to hydrogen. The formation energy is from the elements' crystals and molecules, whose runs had their own cutoff and k-meshes, with no correction. The electrons' responses are plain r²SCAN's. The spectrum is of independent electrons on a finer mesh, with the empty bands raised by HSE06's shift. The index is at 633 nm, from ε∞ in a finite field, with that spectrum's dispersion. A defect's absorption can pull a cell's index below √ε∞.", "check_against_measurements": {"summary": "Against measurements on deposited films, at their measured densities, this method's mean error, and its root-mean-square error in a change, were: Young's modulus 15% high and 31% (9 cases, and 4 with no value); index 31% high and 76% (10 cases, and 7 with no value); dielectric constant κ 4% low and 23% (13 cases, and 1 with no value). Over amorphous materials of all sorts, they were 1% high and 2% for 50 bond lengths, and 1% high and 13% for 53 coordination numbers. The index did no better than predicting no change. No formation energy or thermal conductivity was compared.", "properties": {"Young's modulus": {"bar": "missed, with an error in a change of 31%, against a bar of 22% and 143% for predicting no change", "least_change_taken_as_resolved": "37%"}, "dielectric constant κ": {"bar": "missed, with an error in a change of 23%, against a bar of 15% and 40% for predicting no change", "least_change_taken_as_resolved": "27%"}, "mean bond length": {"bar": "missed, with an error in a change of 2.7% among films, against a bar of 2% and 22% for predicting no change", "least_change_taken_as_resolved": "4%"}, "mean coordination number": {"bar": "missed, with an error in a change of 13% (15% among films), against a bar of 10% and 69% for predicting no change", "least_change_taken_as_resolved": "17%"}}, "failed": {"refractive index": "an error in a change of 76%, against a bar of 3.5% and 18% for predicting no change"}}, "atoms_in_the_cell": {"B": 80, "H": 66}, "density_g_per_cm3": 1.846, "youngs_modulus_gpa": 186.075, "mean_coordination": 6.2, "mean_bond_length_angstrom": 1.75, "formation_energy_ev_per_atom": 0.097, "pressure_gpa": 18.639, "static_dielectric_constant": 8.999, "refractive_index": 2.451, "bulk_modulus_gpa": 132.816, "shear_modulus_gpa": 73.46, "electronic_dielectric_constant": 7.218, "hse06_gap_between_levels_at_gamma_ev": 1.053, "failures": [], "structure_from_the_learned_potential": {"cubic_cell_side_angstrom": 9.427, "positions_angstrom": {"B": [[0.19, 1.448, 2.897], [2.237, 0.333, 1.154], [4.309, 1.673, 2.604], [7.23, 0.807, 1.006], [8.15, 6.204, 4.327], [5.774, 4.094, 3.614], [5.448, 5.732, 3.076], [9.183, 0.334, 6.779], [8.199, 3.399, 5.021], [4.011, 0.312, 1.644], [6.483, 6.136, 1.801], [6.371, 5.593, 4.564], [1.545, 1.908, 1.843], [8.095, 1.605, 6.713], [7.079, 3.491, 2.407], [0.11, 3.801, 3.905], [3.922, 4.332, 8.594], [3.223, 1.751, 1.33], [1.112, 4.336, 8.867], [0.801, 5.233, 6.262], [6.458, 1.399, 6.633], [9.088, 1.281, 8.245], [6.16, 8.467, 8.343], [6.523, 3.946, 5.163], [8.159, 6.069, 2.411], [6.318, 1.831, 9.389], [4.633, 0.152, 3.396], [8.021, 1.981, 0.02], [5.555, 0.959, 8.064], [2.173, 0.464, 4.732], [7.755, 7.717, 8.281], [6.799, 6.773, 3.326], [5.888, 9.291, 6.745], [6.887, 2.782, 4.013], [3.49, 1.568, 4.161], [9.199, 4.963, 5.032], [7.515, 0.06, 5.985], [7.127, 2.342, 7.953], [5.838, 4.576, 1.914], [6.904, 7.985, 6.825], [1.464, 7.466, 8.375], [2.595, 7.629, 3.189], [2.448, 3.548, 8.048], [3.794, 0.028, 5.044], [4.666, 5.28, 7.41], [1.31, 8.471, 2.2], [0.065, 5.422, 3.434], [8.768, 4.279, 2.343], [0.187, 5.324, 7.857], [3.922, 6.064, 8.805], [8.785, 0.495, 0.351], [2.57, 4.992, 0.126], [3.804, 3.866, 6.998], [4.033, 8.106, 4.049], [1.634, 1.979, 3.689], [0.945, 3.936, 7.278], [9.086, 8.897, 8.412], [2.277, 4.25, 6.225], [2.257, 7.723, 6.855], [1.048, 5.962, 9.261], [1.248, 8.569, 3.902], [2.224, 6.183, 5.955], [8.581, 8.221, 6.901], [7.419, 4.841, 1.315], [0.826, 6.749, 6.952], [9.374, 9.202, 3.031], [2.506, 6.744, 0.085], [3.701, 5.223, 5.996], [2.503, 9.304, 6.294], [3.177, 7.652, 8.286], [8.382, 2.845, 3.286], [7.659, 5.062, 5.617], [3.932, 8.268, 2.374], [5.923, 0.223, 0.153], [0.611, 0.693, 4.319], [3.747, 6.725, 6.881], [7.472, 8.704, 0.265], [1.089, 0.885, 5.952], [2.93, 2.621, 2.794], [0.533, 0.461, 1.546]], "H": [[7.633, 4.694, 0.174], [8.513, 2.938, 0.425], [3.003, 3.794, 2.866], [6.799, 2.59, 1.733], [8.812, 6.879, 1.868], [2.442, 2.388, 8.284], [3.73, 8.629, 8.564], [8.594, 2.504, 5.87], [1.325, 1.976, 6.294], [4.407, 1.243, 7.999], [4.566, 7.384, 6.364], [8.475, 5.213, 8.05], [4.962, 4.154, 1.288], [6.475, 7.077, 6.252], [3.949, 2.268, 5.006], [1.087, 5.888, 3.143], [2.245, 3.564, 5.283], [5.835, 5.385, 7.428], [2.711, 7.152, 1.142], [5.596, 2.649, 0.348], [4.828, 7.392, 4.504], [5.781, 1.973, 5.894], [8.372, 1.704, 2.756], [4.052, 5.166, 4.893], [6.132, 6.829, 0.941], [0.257, 3.05, 7.056], [0.722, 1.769, 8.349], [7.818, 6.614, 8.644], [5.806, 0.14, 3.541], [2.745, 4.635, 1.239], [2.243, 0.147, 9.42], [6.661, 7.922, 3.497], [6.999, 3.508, 7.793], [0.908, 7.545, 1.623], [6.472, 1.699, 4.095], [4.634, 3.703, 9.248], [7.086, 0.744, 2.17], [7.513, 5.374, 6.726], [0.829, 7.774, 4.647], [4.835, 9.355, 0.712], [0.485, 3.647, 0.119], [0.271, 6.194, 0.675], [7.597, 7.937, 1.125], [5.71, 6.171, 5.339], [8.435, 7.264, 4.738], [4.29, 2.874, 6.62], [3.521, 2.299, 0.354], [4.305, 5.935, 3.145], [1.239, 3.247, 4.1], [5.305, 2.212, 2.433], [2.125, 6.36, 4.807], [5.407, 7.636, 8.66], [2.476, 6.482, 2.968], [8.298, 8.749, 3.065], [4.809, 6.333, 0.105], [4.696, 3.684, 3.817], [4.564, 7.534, 1.718], [7.546, 9.402, 4.809], [9.282, 7.351, 6.271], [1.152, 2.782, 1.169], [2.957, 7.54, 4.439], [5.812, 3.686, 6.028], [0.821, 8.47, 8.847], [4.837, 9.281, 6.013], [0.085, 4.033, 1.483], [3.041, 0.591, 7.078]]}}, "structure_relaxed_by_dft": {"cubic_cell_side_angstrom": 9.427, "positions_angstrom": {"B": [[0.15, 1.429, 2.898], [2.243, 0.298, 1.149], [4.285, 1.735, 2.575], [7.219, 0.773, 0.984], [8.184, 6.223, 4.351], [5.748, 4.075, 3.619], [5.463, 5.71, 3.094], [9.172, 0.348, 6.773], [8.158, 3.416, 5.052], [3.989, 0.357, 1.613], [6.523, 6.156, 1.816], [6.329, 5.605, 4.601], [1.511, 1.908, 1.835], [8.091, 1.638, 6.802], [7.077, 3.466, 2.386], [0.11, 3.781, 3.879], [3.94, 4.325, 8.577], [3.181, 1.801, 1.307], [1.165, 4.31, 8.898], [0.819, 5.242, 6.275], [6.43, 1.429, 6.629], [9.163, 1.272, 8.266], [6.152, 8.446, 8.331], [6.502, 3.966, 5.178], [8.16, 6.083, 2.434], [6.29, 1.839, 9.379], [4.538, 0.204, 3.408], [8.005, 2.003, 9.37], [5.525, 0.996, 8.044], [2.127, 0.497, 4.759], [7.724, 7.678, 8.269], [6.792, 6.756, 3.374], [5.895, 9.32, 6.718], [6.864, 2.794, 4.024], [3.464, 1.604, 4.132], [9.19, 4.985, 5.057], [7.518, 0.073, 5.999], [7.004, 2.407, 7.933], [5.851, 4.572, 1.923], [6.854, 7.986, 6.811], [1.405, 7.333, 8.389], [2.553, 7.536, 3.233], [2.472, 3.525, 8.037], [3.736, 0.075, 5.019], [4.67, 5.327, 7.413], [1.261, 8.422, 2.218], [0.064, 5.423, 3.456], [8.814, 4.273, 2.35], [0.301, 5.442, 7.917], [3.949, 6.025, 8.862], [8.767, 0.5, 0.327], [2.635, 4.951, 0.194], [3.809, 3.865, 6.984], [3.99, 8.081, 3.986], [1.553, 2.063, 3.691], [0.985, 3.962, 7.295], [9.072, 8.85, 8.41], [2.292, 4.262, 6.204], [2.255, 7.729, 6.863], [1.121, 5.88, 0.019], [1.247, 8.581, 3.901], [2.241, 6.188, 5.909], [8.568, 8.211, 6.892], [7.43, 4.83, 1.333], [0.838, 6.784, 6.86], [9.334, 9.166, 3.044], [2.55, 6.725, 0.115], [3.713, 5.231, 5.997], [2.49, 9.334, 6.304], [3.191, 7.592, 8.269], [8.362, 2.814, 3.317], [7.643, 5.064, 5.648], [3.823, 8.284, 2.252], [5.907, 0.226, 0.107], [0.584, 0.664, 4.34], [3.754, 6.75, 6.811], [7.466, 8.708, 0.224], [1.117, 0.927, 6.002], [2.893, 2.656, 2.794], [0.513, 0.42, 1.551]], "H": [[7.708, 4.657, 0.202], [8.458, 2.945, 0.428], [2.956, 3.827, 2.931], [6.873, 2.538, 1.741], [8.807, 6.917, 1.926], [2.446, 2.356, 8.237], [3.73, 8.586, 8.562], [8.583, 2.542, 5.927], [1.333, 2.044, 6.286], [4.361, 1.231, 7.997], [4.51, 7.448, 6.26], [8.587, 5.361, 8.09], [4.965, 4.146, 1.304], [6.455, 7.092, 6.195], [3.924, 2.256, 5.016], [1.091, 5.877, 3.158], [2.277, 3.596, 5.243], [5.838, 5.466, 7.417], [2.789, 7.28, 1.121], [5.588, 2.623, 0.436], [4.908, 7.451, 4.301], [5.81, 1.986, 5.825], [8.315, 1.662, 2.785], [4.057, 5.179, 4.889], [6.214, 6.886, 0.968], [0.234, 3.099, 7.139], [0.804, 1.749, 8.37], [7.786, 6.59, 8.673], [5.71, 0.125, 3.548], [2.841, 4.591, 1.301], [2.197, 0.084, 9.415], [6.665, 7.908, 3.593], [6.897, 3.573, 7.765], [0.984, 7.474, 1.616], [6.449, 1.702, 4.066], [4.689, 3.694, 9.19], [7.094, 0.728, 2.159], [7.523, 5.393, 6.762], [1.009, 7.766, 4.709], [4.759, 9.405, 0.626], [0.44, 3.596, 0.017], [0.35, 6.025, 0.879], [7.592, 7.939, 1.081], [5.644, 6.125, 5.389], [8.476, 7.298, 4.733], [4.284, 2.857, 6.624], [3.504, 2.317, 0.316], [4.317, 5.94, 3.124], [1.268, 3.278, 4.188], [5.339, 2.178, 2.425], [2.115, 6.313, 4.752], [5.398, 7.63, 8.689], [2.547, 6.423, 2.855], [8.257, 8.714, 3.035], [4.814, 6.272, 0.192], [4.68, 3.647, 3.795], [4.554, 7.579, 1.665], [7.563, 0.021, 4.821], [9.248, 7.353, 6.217], [1.119, 2.75, 1.127], [3.044, 7.4, 4.454], [5.79, 3.712, 6.05], [0.779, 8.367, 8.901], [4.89, 9.261, 5.915], [0.153, 4.017, 1.519], [3.194, 0.654, 6.934]]}}, "run_times": ["melt and quenches on learned NEPs in LAMMPS, and an anneal on PET-MAD-S 1.6, 6 runs (146 to 148 atoms): 7,671 to 8,318 s each on 4 vCPUs (AMD EPYC).", "r²SCAN+rVV10 relaxation in VASP, 5 runs (146 to 148 atoms): 354 to 1,175 s each on 16 vCPUs (AMD EPYC, Intel Xeon).", "r²SCAN response to a field in VASP, 3 runs (146 to 148 atoms): 510 to 654 s each on 16 vCPUs (AMD EPYC, Intel Xeon).", "r²SCAN+rVV10 force constants in VASP, 3 runs (146 to 148 atoms): 512 to 875 s each on 16 vCPUs (AMD EPYC).", "r²SCAN+rVV10 elastic constants in VASP, 5 runs (146 to 148 atoms): 602 to 822 s each on 16 vCPUs (AMD EPYC, Intel Xeon).", "HSE06 levels in VASP, 3 runs (146 to 148 atoms): 48 to 51 s each on 16 vCPUs (AMD EPYC, Intel Xeon).", "r²SCAN optical spectrum in VASP, 3 runs (146 to 148 atoms): 189 to 227 s each on 16 vCPUs (AMD EPYC, Intel Xeon)."]}